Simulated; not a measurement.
{"formula": "Ca2AgSi", "space_group": "P2_1/m", "property": "Bader charges", "method": {"name": "r²SCAN, with Bader's analysis of the density", "program": "our DFT code", "known_error": "In our tests on over 100 crystals, our DFT code's and VASP's mean charges of an element differed by 0.01 e in the median, and by about 0.3 e at most, in perchlorates, where our DFT code's match a calculation with all the electrons."}, "notes": ["A Bader charge is not an oxidation state: in a salt it's usually smaller, and in an alloy it also counts how the atoms share the space.", "Our own script averages the atoms' charges, and gives any maximum of the density on a bond between two like atoms of a non-metal or metalloid to those atoms.", "Electrons between the atoms, as in an electride, count as an atom's unless the density has a maximum there."], "values": {"mean_charges_e": {"Ca": 1.36, "Ag": -1.16, "Si": -1.57}, "mean_basin_volumes_Å3": {"Ca": 15.7, "Ag": 34.0, "Si": 36.9}}, "structure": {"cell": {"a": 5.854, "b": 4.502, "c": 8.273, "beta": 110.16}, "sites": [["Ca", "2e", 0.2073, 0.25, 0.4303], ["Ca", "2e", 0.7187, 0.25, 0.9262], ["Ag", "2e", 0.6596, 0.25, 0.2768], ["Si", "2e", 0.1518, 0.25, 0.7876]], "relaxed_in": "r²SCAN", "starting_structure": "a calculated one from the Alexandria database"}, "ground_state": {"method": "r²SCAN", "program": "our DFT code", "energy_above_hull_meV_per_atom": 60, "magnetic_order": "none"}, "run_times": {"this_property": ["Our DFT code, r²SCAN single point with Bader charges (8 atoms, 480 k-points): 9 s on 16 vCPUs (Intel Xeon)."]}}